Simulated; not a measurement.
{"formula": "Ni3Ga7", "space_group": "Im-3m", "property": "Seebeck coefficient against doping and temperature", "of": {"carriers": "electrons"}, "method": {"name": "Boltzmann equation at a constant relaxation time, on r²SCAN's bands with spin–orbit coupling", "program": "The DFT code and BoltzTraP2 26.3.1", "known_error": "In our tests on six undoped semimetals at 300 K, it had the wrong sign in four, and missed the measured coefficients by 9 to 177 μV/K. In later tests with the DFT code on ScAs and WSi₂, whose bands overlap by over 1 eV, it had the right signs, and missed their small coefficients by up to 7 μV/K. Our only test on a doped crystal whose bands overlap by over 0.1 eV in r²SCAN was Cu₃SbSe₄, which is really a semiconductor, and there it missed measured coefficients by up to 340 μV/K."}, "notes": ["Each mass is that of one parabolic band with as many electrons and the same conductivity or Seebeck coefficient. Those are of the electrons alone, and count the undoped crystal's own among them.", "While one sign of carrier conducts, the coefficient depends on how the relaxation time changes with energy, and not on its length. The second set of values has scattering in proportion to the density of states, which in doped crystals missed measurements by more, nearly always falling short, and sometimes had the wrong sign. Among undoped semimetals it had the measured sign in CoSi, NbP, NbAs, TaAs and ScAs, but on r²SCAN's bands not in Fe₂VAl.", "Doping only moves the Fermi level in the static crystal's bands, which is crude at 10²¹ per cm³. Phonon drag and polarons are left out, and whether the crystal can be so doped or so heated isn't calculated.", "The remaining notes are on the crystal's structure and ground state.", "A real form can lie above another if it is made at high pressure or temperature. DFT can also misrank two forms, as r²SCAN puts rutile above anatase, and hcp Co above bcc."], "caution": "Some of these results are doubtful; see the notes after them.", "values": {"net_doping_per_cm3": [1e+18, 1e+19, 1e+20, 1e+21], "seebeck_coefficient_microvolt_per_K": {"300 K": [-4, -4, -4, -2], "600 K": [-7, -7, -7, -5], "900 K": [-10, -10, -10, -8]}, "seebeck_coefficient_with_scattering_by_density_of_states_microvolt_per_K": {"300 K": [-16, -16, -16, -10], "600 K": [-30, -30, -29, -22], "900 K": [-41, -41, -40, -32]}, "conductivity_over_relaxation_time_1e18_per_ohm_m_s": {"300 K": [480, 480, 480, 500], "600 K": [480, 480, 480, 500], "900 K": [480, 480, 480, 490]}, "undoped_seebeck_coefficient_microvolt_per_K": {"300 K": -4, "600 K": -7, "900 K": -10}, "undoped_seebeck_coefficient_with_scattering_by_density_of_states_microvolt_per_K": {"300 K": -16, "600 K": -30, "900 K": -41}, "undoped_conductivity_over_relaxation_time_1e18_per_ohm_m_s": {"300 K": 480, "600 K": 480, "900 K": 480}, "undoped_carriers_of_each_sign_per_cm3": {"300 K": 3e+21, "600 K": 3e+21, "900 K": 3.1e+21}, "fermi_level_above_the_conduction_band_bottom_eV": {"300 K": [0.54, 0.54, 0.54, 0.61], "600 K": [0.54, 0.54, 0.55, 0.62], "900 K": [0.55, 0.55, 0.56, 0.63]}, "conductivity_mass_in_electron_masses": {"300 K": [0.31, 0.31, 0.31, 0.32], "600 K": [0.31, 0.31, 0.31, 0.32], "900 K": [0.31, 0.31, 0.31, 0.32]}, "seebeck_mass_in_electron_masses": {"300 K": [1.0, 1.0, 1.1, 0.72], "600 K": [0.98, 0.98, 0.96, 0.81], "900 K": [0.94, 0.94, 0.93, 0.8]}, "highest_power_factor_over_relaxation_time_1e10_W_per_m_K2_s": {"300 K": 0.81, "600 K": 2.5, "900 K": 5.1}, "doping_at_that_power_factor_per_cm3": {"300 K": 2e+20, "600 K": 1e+17, "900 K": 1e+17}, "seebeck_coefficient_at_that_power_factor_microvolt_per_K": {"300 K": -4, "600 K": -7, "900 K": -10}, "overlap_of_these_bands_eV": 2.15}, "structure": {"cell": {"a": 8.364}, "sites": [["Ni", "12e", 0.3505, 0, 0], ["Ga", "12d", 0.25, 0, 0.5], ["Ga", "16f", 0.1609, 0.1609, 0.1609]], "relaxed_in": "r²SCAN", "starting_structure": "a calculated one from the Materials Project"}, "ground_state": {"method": "r²SCAN", "program": "dft", "energy_above_hull_meV_per_atom": 30, "magnetic_order": "none"}, "notes_on_the_results": {"notes": ["The undoped crystal's own electrons and holes change the coefficient by 10 μV/K or more up to 10²¹ per cm³ at 300 K, up to 10²¹ at 600 K and up to 10²¹ at 900 K, and the second set's often at heavier doping and lower temperature too. Those values hang on the overlap, and on giving electrons and holes the same relaxation time. HSE06 gives these bands no gap.", "The bands have an overlap of 2.15 eV, against an overlap of 2.13 eV without spin–orbit coupling. A narrow gap or an overlap can change much with the method, and these results with it.", "Within 0.3 eV of their bottom, the conduction bands have minima at a point near k = (0.7, 0.28, 0.28) (8 valleys), at a point near k = (0.82, 0.18, 0.17) (8 valleys, 0.12 eV higher) and at P (2 valleys, 0.23 eV higher). Here k is in the reciprocal axes of the conventional cell. Valleys with a barrier of under 15 meV between them count as one.", "BoltzTraP2 interpolated the bands from 512 k-points that symmetry leaves distinct, and misses further points in and around the overlap by about 7 meV.", "If the real crystal has a gap, even HSE06 may leave it too narrow or closed, since the structure was relaxed without one, which can move the bonds that set it.", "The undoped values hang on the overlap, and the coefficient above all on the assumption that electrons and holes have the same relaxation time.", "The highest power factor is sought among the dopings of 10¹⁷ to 10²¹ per cm³ that give the coefficient the carriers' own sign, and leave the Fermi level within 0.5 eV of the overlap. At 600 and 900 K it is still rising at one of those limits. At 300, 600 and 900 K its coefficient is under 100 μV/K in size, so the carriers' own conduction of heat would leave a poor thermoelectric.", "The remaining notes are on the crystal's structure and ground state.", "The crystal lies 30 meV per atom above another structure of this formula, one from our own calculations in space group R-3m."]}, "run_times": {"this_property": ["r²SCAN+SOC single point with band energies, 6 runs (20 atoms, 6×6×6 k-mesh): from 26 s (bands at 10 k-points) to 2.1 min (bands at 128 k-points) on 16 vCPUs (AMD EPYC), summing to 8.6 min.", "BoltzTraP2, band interpolation and Boltzmann transport (20 atoms, 29 bands, 512 irreducible k-points): 10 s on 4 vCPUs (AMD EPYC).", "BoltzTraP2, band interpolation and search for valleys (20 atoms, 29 bands, 512 irreducible k-points): 6 s on 4 vCPUs (AMD EPYC).", "Together these used 2.3 vCPU-hours."]}}